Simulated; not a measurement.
{"formula": "MgZrMo", "space_group": "P4/nmm", "property": "orbital make-up of the electronic states", "method": {"name": "r²SCAN, with Löwdin's projections of the states", "program": "our DFT code", "known_error": "In our tests on 61 crystals, our DFT code and VASP agreed within 0.05 eV on a centre and 1 point on a share nine times in ten, but another choice of orbitals often changes a share by 10 to 60% of itself, and typically moves a centre by 0.1 eV, or by 0.3 for an early metal's d and 0.7 for a metal's p."}, "notes": ["Our DFT code projects the states on free atoms' orbitals, made orthogonal by Löwdin's method, and our own script averages over energy, so counts and shares are approximate.", "A shell's centre is the mean energy of the middle 80% of its filled states, over all its element's atoms, and its marks are the means around their 10% and 90% points. Its count includes its share of the bonds, so a formally empty shell has one too.", "Energies are from the Fermi level, and states are counted down to −17 eV. A shell may have gaps between its marks, so its centre is a mean and needn't be a level. Weight in a distant band can pull a mark far out, and the centre too.", "Densities of states are of both spins, and are converged to about 5%, except beside narrow peaks and in dips. Those at the Fermi level are averaged over about 0.1 eV, so beside a steep edge they take in its tail.", "The rest of the states lies in shells that aren't named, such as most elements' outer s, or in no orbital, as between the atoms. Most metals' empty p shells aren't projected on, so their neighbours' counts and shares take in part of that weight."], "structure": {"origin_choice": 2, "cell": {"a": 3.185, "c": 11.99}, "sites": [["Mg", "2c", 0.25, 0.25, 0.0896], ["Zr", "2c", 0.25, 0.25, 0.7152], ["Mo", "2c", 0.25, 0.25, 0.4403]], "relaxed_in": "r²SCAN", "starting_structure": "a calculated one from the Alexandria database"}, "values": {"filled_shells": {"Zr 4d": {"electrons_per_atom": 3.2, "centre_eV": -1.76, "lower_mark_eV": -3.5, "upper_mark_eV": -0.4}, "Mo 4d": {"electrons_per_atom": 5.2, "centre_eV": -2.36, "lower_mark_eV": -3.9, "upper_mark_eV": -0.8}}, "states_at_the_fermi_level_per_eV_per_atom": 0.77, "mean_states_per_eV_per_atom_in_ranges_from_the_fermi_level": {"−1.5 to 0 eV": 0.79, "−0.3 to 0 eV": 0.67, "0 to 0.3 eV": 0.88, "0 to 1.5 eV": 0.79}, "shares_at_the_fermi_level_percent": {"Zr 4d": 49, "Mo 4d": 23, "the rest": 29}, "states_at_the_fermi_level_per_eV_per_atom_of_its_element": {"Zr 4d": 1.12, "Mo 4d": 0.52}}, "ground_state": {"method": "r²SCAN", "program": "our DFT code", "energy_above_hull_meV_per_atom": 82, "magnetic_order": "none"}, "notes_on_the_results": {"notes": ["Within 1.5 eV of the Fermi level the density of states, per eV and atom and averaged over about 0.1 eV, is highest (1.02) at +0.70 eV. It stays above half of that from −2.23 to +1.23 eV, which reaches beyond those 1.5 eV. Within 1.5 eV of the Fermi level it is lowest (0.44) at +1.35 eV."]}, "run_times": {"this_property": ["Our DFT code, r²SCAN single point with density of states (6 atoms, 363 k-points, 2,646-point k-mesh for the density of states): 25 s on 4 vCPUs (AMD EPYC)."]}}